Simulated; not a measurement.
{"series": "On MgF₂(110), a reagent hands one Cl to one Mg atom, and leaves with one of the surface's halogen atoms", "what_changes": "the reagent", "about": "These values are gathered from the members' own records, and the series may have further members that aren't given here. A pair of members is compared in the methods that have both. The methods disagree on it if two put it in opposite orders, each by more than any stated margin, and it's otherwise too close to tell if one is within that margin. Signs are counted likewise. A percentage is null where the mean size is within the margin. Agreement between methods doesn't show that they're right.", "quantities": [{"quantity": "the barrier from the lowest earlier minimum on the surface to the saddle, in eV", "methods_and_checks": ["A model of a step in thermal atomic layer etching. Materials and reagents are varied systematically, so this pair needn't be a known or workable etch. A star marks what is bound to the surface. Each gas is the one written molecule, though some would condense or form dimers, as those of Al and Ga do strongly. Plane-wave PAW DFT on slabs in the DFT code, with no zero-point terms. A learned potential proposed the structures, r²SCAN+rVV10 converged them, and any other method is a single point on those. This sort missed our check against the temperatures at which chlorosilanes begin to exchange Cl for F on fluoride powders, which tests only an order. Over 14 cases, the path's highest point over the free reagent in r²SCAN+rVV10 put 16 of 22 like pairs (73%) in the measured order, where the mark was 75% and chance gives 50%. No other reagent or sort of surface was tested. Si(CH₃)₄, which doesn't react, lay above SiCl₄ on 5 of the 5 fluorides that have both values, where the mark was 5 of 6. No single step's measured barrier was found. RPBE has no dispersion term, so can put a state that dispersion binds, as it does a large adsorbed molecule, far too high. The methods' agreement is therefore also counted without it. A search with twice the effort and another seed led DFT to a highest saddle or a product over 0.1 eV lower in 8 of 28 repeated cases (by up to 1.19 eV), and to another sort of outcome in 3. On bare oxides alone, it found a lower one in 4 of 7. "], "members": [{"member": "AlCl(CH₃)₂", "note": "F* + AlCl(CH₃)₂ → Cl* + AlF(CH₃)₂. Al goes to a bridging F that isn't bonded to that Mg atom. Once the gas had left, the ligand moved to another atom. The path rises with no saddle."}, {"member": "AlCl₂(CH₃)", "note": "F* + AlCl₂(CH₃) → Cl* + AlFCl(CH₃). Al goes to a bridging F that isn't bonded to that Mg atom. Once the gas had left, the ligand moved to another atom. The path rises with no saddle."}, {"member": "AlCl₃", "note": "F* + AlCl₃ → Cl* + AlFCl₂. Al goes to a bridging F that isn't bonded to that Mg atom. Once the gas had left, the ligand moved to another atom. The path rises with no saddle."}, {"member": "BCl₃", "note": "F* + BCl₃ → Cl* + BFCl₂. B goes to a bridging F that isn't bonded to that Mg atom. Once the gas had left, the ligand moved to another atom. The path rises with no saddle."}, {"member": "GaCl₃", "note": "F* + GaCl₃ → Cl* + GaFCl₂. Ga goes to a bridging F that isn't bonded to that Mg atom. Once the gas had left, the ligand moved to another atom. The path rises with no saddle."}, {"member": "GeCl₄", "note": "F* + GeCl₄ → Cl* + GeFCl₃. Ge goes to a bridging F that isn't bonded to that Mg atom. In r²SCAN+rVV10 this path's own products lie 0.7 eV above the saddle. Once the gas had left, the ligand moved to another atom. Only a part of the step has a saddle."}, {"member": "HCl", "note": "F* + HCl → Cl* + HF. H goes to a bridging F that isn't bonded to that Mg atom. Once the gas had left, the ligand moved to another atom. The path rises with no saddle."}, {"member": "SOCl₂", "note": "F* + SOCl₂ → Cl* + SOFCl. S goes to a bridging F that isn't bonded to that Mg atom. In r²SCAN+rVV10 this path's own products lie 1.1 eV above the saddle. In r²SCAN+rVV10 another proposed path, which wasn't followed, has a saddle 0.7 eV lower. Its own record lists a doubt.", "r²SCAN+rVV10": 1.18, "HSE06-D3(BJ)": 1.25, "rev-vdW-DF2": 1.07, "RPBE": 1.08, "ωB97M-V": 1.19}, {"member": "SiCl(CH₃)₃", "note": "F* + SiCl(CH₃)₃ → Cl* + SiF(CH₃)₃. Si goes to a bridging F that isn't bonded to that Mg atom. Once the gas had left, the ligand moved to another atom.", "r²SCAN+rVV10": 0.96, "HSE06-D3(BJ)": 0.99, "rev-vdW-DF2": 0.9, "RPBE": 1.0, "ωB97M-V": 0.94}, {"member": "SiCl₂(CH₃)₂", "note": "F* + SiCl₂(CH₃)₂ → Cl* + SiFCl(CH₃)₂. Si goes to a bridging F that isn't bonded to that Mg atom. Once the gas had left, the ligand moved to another atom.", "r²SCAN+rVV10": 0.9, "HSE06-D3(BJ)": 0.92, "rev-vdW-DF2": 0.85, "RPBE": 0.92, "ωB97M-V": 0.89}, {"member": "SiCl₃(CH₃)", "note": "F* + SiCl₃(CH₃) → Cl* + SiFCl₂(CH₃). Si goes to a bridging F that isn't bonded to that Mg atom. Once the gas had left, the ligand moved to another atom.", "r²SCAN+rVV10": 0.84, "HSE06-D3(BJ)": 0.84, "rev-vdW-DF2": 0.8, "RPBE": 0.91, "ωB97M-V": 0.82}, {"member": "SiCl₄", "note": "F* + SiCl₄ → Cl* + SiFCl₃. Si goes to a bridging F that isn't bonded to that Mg atom. Once the gas had left, the ligand moved to another atom.", "r²SCAN+rVV10": 0.7, "HSE06-D3(BJ)": 0.71, "rev-vdW-DF2": 0.68, "RPBE": 0.82, "ωB97M-V": 0.68}, {"member": "SiHCl(CH₃)₂", "note": "F* + SiHCl(CH₃)₂ → Cl* + SiHF(CH₃)₂. Si goes to a bridging F that isn't bonded to that Mg atom. In r²SCAN+rVV10 this path's own products lie 0.1 eV above the saddle. Once the gas had left, the ligand moved to another atom.", "r²SCAN+rVV10": 0.85, "HSE06-D3(BJ)": 0.89, "rev-vdW-DF2": 0.83, "RPBE": 0.91, "ωB97M-V": 0.83}, {"member": "SnCl₄", "note": "F* + SnCl₄ → Cl* + SnFCl₃. Sn goes to a bridging F that isn't bonded to that Mg atom. The Sn–F bond is already made at the path's start, and its forming may have a barrier. In r²SCAN+rVV10 this path's own products lie 2.2 eV above the saddle. Its own record lists a doubt. Its saddle is very loose, or another motion's.", "r²SCAN+rVV10": 0.69, "HSE06-D3(BJ)": 0.65, "rev-vdW-DF2": 0.67, "RPBE": 0.68, "ωB97M-V": 0.65}, {"member": "TiCl₄", "note": "F* + TiCl₄ → Cl* + TiFCl₃. Ti goes to a bridging F that isn't bonded to that Mg atom. Once the gas had left, the ligand moved to another atom. The path rises with no saddle."}], "agreement": {"margin": 0.03, "all methods but RPBE": {"on_each_member's_sign": {"agree": 7, "disagree": 0}, "on_each_pair's_order": {"agree": 18, "disagree": 0, "too_close_to_tell": 3}}, "all methods": {"on_each_member's_sign": {"agree": 7, "disagree": 0}, "on_each_pair's_order": {"agree": 17, "disagree": 0, "too_close_to_tell": 4}}, "HSE06-D3(BJ) against r²SCAN+rVV10": {"on_each_member's_sign": {"agree": 7, "disagree": 0}, "on_each_pair's_order": {"agree": 18, "disagree": 0, "too_close_to_tell": 3}, "mean_difference": 0.0186, "mean_absolute_difference_as_percent_of_the_mean_size": 3.4, "mean_absolute_difference_in_changes_between_members_as_percent_of_their_mean_size": 21.0}, "rev-vdW-DF2 against r²SCAN+rVV10": {"on_each_member's_sign": {"agree": 7, "disagree": 0}, "on_each_pair's_order": {"agree": 18, "disagree": 0, "too_close_to_tell": 3}, "mean_difference": -0.0457, "mean_absolute_difference_as_percent_of_the_mean_size": 5.2, "mean_absolute_difference_in_changes_between_members_as_percent_of_their_mean_size": 18.5}, "ωB97M-V against r²SCAN+rVV10": {"on_each_member's_sign": {"agree": 7, "disagree": 0}, "on_each_pair's_order": {"agree": 19, "disagree": 0, "too_close_to_tell": 2}, "mean_difference": -0.0171, "mean_absolute_difference_as_percent_of_the_mean_size": 2.3, "mean_absolute_difference_in_changes_between_members_as_percent_of_their_mean_size": 8.3}, "RPBE against r²SCAN+rVV10": {"on_each_member's_sign": {"agree": 7, "disagree": 0}, "on_each_pair's_order": {"agree": 17, "disagree": 0, "too_close_to_tell": 4}, "mean_difference": 0.0286, "mean_absolute_difference_as_percent_of_the_mean_size": 6.9, "mean_absolute_difference_in_changes_between_members_as_percent_of_their_mean_size": 42.0}}}, {"quantity": "the largest rise on the whole way from the reactants to the products, any desorption included, in eV", "methods_and_checks": ["A model of a step in thermal atomic layer etching. Materials and reagents are varied systematically, so this pair needn't be a known or workable etch. A star marks what is bound to the surface. Each gas is the one written molecule, though some would condense or form dimers, as those of Al and Ga do strongly. Plane-wave PAW DFT on slabs in the DFT code, with no zero-point terms. A learned potential proposed the structures, r²SCAN+rVV10 converged them, and any other method is a single point on those. This sort missed our check against the temperatures at which chlorosilanes begin to exchange Cl for F on fluoride powders, which tests only an order. Over 14 cases, the path's highest point over the free reagent in r²SCAN+rVV10 put 16 of 22 like pairs (73%) in the measured order, where the mark was 75% and chance gives 50%. No other reagent or sort of surface was tested. Si(CH₃)₄, which doesn't react, lay above SiCl₄ on 5 of the 5 fluorides that have both values, where the mark was 5 of 6. No single step's measured barrier was found. RPBE has no dispersion term, so can put a state that dispersion binds, as it does a large adsorbed molecule, far too high. The methods' agreement is therefore also counted without it. A search with twice the effort and another seed led DFT to a highest saddle or a product over 0.1 eV lower in 8 of 28 repeated cases (by up to 1.19 eV), and to another sort of outcome in 3. On bare oxides alone, it found a lower one in 4 of 7. "], "members": [{"member": "AlCl(CH₃)₂", "note": "F* + AlCl(CH₃)₂ → Cl* + AlF(CH₃)₂. Al goes to a bridging F that isn't bonded to that Mg atom. Once the gas had left, the ligand moved to another atom. The path was followed only to where the leaving halogen is still bonded to the surface, so a saddle may follow, and the rise may be larger. In r²SCAN+rVV10 it is the leaving molecule's desorption (with any later settling of the surface), after the exchange, from the most strongly bound state that a separate search found, into which no path was calculated. Along the path alone it's 2.10 eV. No saddle was found on its path. Its own record lists a doubt.", "r²SCAN+rVV10": 2.29, "HSE06-D3(BJ)": 2.24, "rev-vdW-DF2": 1.95, "RPBE": 1.19, "ωB97M-V": 2.2}, {"member": "AlCl₂(CH₃)", "note": "F* + AlCl₂(CH₃) → Cl* + AlFCl(CH₃). Al goes to a bridging F that isn't bonded to that Mg atom. Once the gas had left, the ligand moved to another atom. The path was followed only to where the leaving halogen is still bonded to the surface, so a saddle may follow, and the rise may be larger. In r²SCAN+rVV10 it is the leaving molecule's desorption (with any later settling of the surface), after the exchange, from the most strongly bound state that a separate search found, into which no path was calculated. Along the path alone it's 2.45 eV. No saddle was found on its path. Its own record lists a doubt.", "r²SCAN+rVV10": 2.59, "HSE06-D3(BJ)": 2.5, "rev-vdW-DF2": 2.19, "RPBE": 1.24, "ωB97M-V": 2.51}, {"member": "AlCl₃", "note": "F* + AlCl₃ → Cl* + AlFCl₂. Al goes to a bridging F that isn't bonded to that Mg atom. Once the gas had left, the ligand moved to another atom. The path was followed only to where the leaving halogen is still bonded to the surface, so a saddle may follow, and the rise may be larger. In r²SCAN+rVV10 it is the leaving molecule's desorption (with any later settling of the surface), after the exchange, from the most strongly bound state that a separate search found, into which no path was calculated. Along the path alone it's 2.58 eV. No saddle was found on its path. Its own record lists a doubt.", "r²SCAN+rVV10": 2.86, "HSE06-D3(BJ)": 2.77, "rev-vdW-DF2": 2.38, "RPBE": 1.29, "ωB97M-V": 2.78}, {"member": "BCl₃", "note": "F* + BCl₃ → Cl* + BFCl₂. B goes to a bridging F that isn't bonded to that Mg atom. Once the gas had left, the ligand moved to another atom. The path was followed only to where the leaving halogen is still bonded to the surface, so a saddle may follow, and the rise may be larger. In r²SCAN+rVV10 it is the leaving molecule's desorption (with any later settling of the surface), after the exchange, from the most strongly bound state that a separate search found, into which no path was calculated. Along the path alone it's 0.58 eV. No saddle was found on its path. Its own record lists a doubt.", "r²SCAN+rVV10": 0.99, "HSE06-D3(BJ)": 0.97, "rev-vdW-DF2": 0.74, "RPBE": 0.25, "ωB97M-V": 0.95}, {"member": "GaCl₃", "note": "F* + GaCl₃ → Cl* + GaFCl₂. Ga goes to a bridging F that isn't bonded to that Mg atom. Once the gas had left, the ligand moved to another atom. No saddle was found on its path.", "r²SCAN+rVV10": 2.54, "HSE06-D3(BJ)": 2.42, "rev-vdW-DF2": 2.14, "RPBE": 1.1, "ωB97M-V": 2.46}, {"member": "GeCl₄", "note": "F* + GeCl₄ → Cl* + GeFCl₃. Ge goes to a bridging F that isn't bonded to that Mg atom. In r²SCAN+rVV10 this path's own products lie 0.7 eV above the saddle. Once the gas had left, the ligand moved to another atom. Only a part of the step has a saddle, so this path may rise further.", "r²SCAN+rVV10": 1.19, "HSE06-D3(BJ)": 1.24, "rev-vdW-DF2": 1.13, "RPBE": 0.8, "ωB97M-V": 1.16}, {"member": "HCl", "note": "F* + HCl → Cl* + HF. H goes to a bridging F that isn't bonded to that Mg atom. Once the gas had left, the ligand moved to another atom. The path was followed only to where the leaving halogen is still bonded to the surface, so a saddle may follow, and the rise may be larger. No saddle was found on its path. Its own record lists a doubt.", "r²SCAN+rVV10": 1.25, "HSE06-D3(BJ)": 1.06, "rev-vdW-DF2": 1.18, "RPBE": 0.85, "ωB97M-V": 1.09}, {"member": "SOCl₂", "note": "F* + SOCl₂ → Cl* + SOFCl. S goes to a bridging F that isn't bonded to that Mg atom. In r²SCAN+rVV10 this path's own products lie 1.1 eV above the saddle. In r²SCAN+rVV10 another proposed path, which wasn't followed, has a saddle 0.7 eV lower. Its path ends far above the lowest product."}, {"member": "SiCl(CH₃)₃", "note": "F* + SiCl(CH₃)₃ → Cl* + SiF(CH₃)₃. Si goes to a bridging F that isn't bonded to that Mg atom. Once the gas had left, the ligand moved to another atom. In r²SCAN+rVV10 it is the leaving molecule's desorption (with any later settling of the surface), after the exchange, from the most strongly bound state that a separate search found, into which no path was calculated. Along the path alone it's 0.96 eV.", "r²SCAN+rVV10": 1.41, "HSE06-D3(BJ)": 1.42, "rev-vdW-DF2": 1.21, "RPBE": 1.0, "ωB97M-V": 1.38}, {"member": "SiCl₂(CH₃)₂", "note": "F* + SiCl₂(CH₃)₂ → Cl* + SiFCl(CH₃)₂. Si goes to a bridging F that isn't bonded to that Mg atom. Once the gas had left, the ligand moved to another atom. In r²SCAN+rVV10 it is the leaving molecule's desorption (with any later settling of the surface), after the exchange, from the most strongly bound state that a separate search found, into which no path was calculated. Along the path alone it's 0.93 eV.", "r²SCAN+rVV10": 1.4, "HSE06-D3(BJ)": 1.41, "rev-vdW-DF2": 1.2, "RPBE": 0.92, "ωB97M-V": 1.37}, {"member": "SiCl₃(CH₃)", "note": "F* + SiCl₃(CH₃) → Cl* + SiFCl₂(CH₃). Si goes to a bridging F that isn't bonded to that Mg atom. Once the gas had left, the ligand moved to another atom. In r²SCAN+rVV10 it is the leaving molecule's desorption (with any later settling of the surface), after the exchange, from the most strongly bound state that a separate search found, into which no path was calculated. Along the path alone it's 0.84 eV.", "r²SCAN+rVV10": 1.17, "HSE06-D3(BJ)": 1.19, "rev-vdW-DF2": 0.97, "RPBE": 0.96, "ωB97M-V": 1.14}, {"member": "SiCl₄", "note": "F* + SiCl₄ → Cl* + SiFCl₃. Si goes to a bridging F that isn't bonded to that Mg atom. Once the gas had left, the ligand moved to another atom. In r²SCAN+rVV10 it is the leaving molecule's desorption (with any later settling of the surface), after the exchange, from the most strongly bound state that a separate search found, into which no path was calculated. Along the path alone it's 0.70 eV.", "r²SCAN+rVV10": 0.94, "HSE06-D3(BJ)": 0.98, "rev-vdW-DF2": 0.76, "RPBE": 1.05, "ωB97M-V": 0.91}, {"member": "SiHCl(CH₃)₂", "note": "F* + SiHCl(CH₃)₂ → Cl* + SiHF(CH₃)₂. Si goes to a bridging F that isn't bonded to that Mg atom. In r²SCAN+rVV10 this path's own products lie 0.1 eV above the saddle. Once the gas had left, the ligand moved to another atom. In r²SCAN+rVV10 it is the leaving molecule's desorption (with any later settling of the surface), after the exchange, from the most strongly bound state that a separate search found, into which no path was calculated. Along the path alone it's 0.96 eV.", "r²SCAN+rVV10": 1.3, "HSE06-D3(BJ)": 1.28, "rev-vdW-DF2": 1.11, "RPBE": 0.91, "ωB97M-V": 1.26}, {"member": "SnCl₄", "note": "F* + SnCl₄ → Cl* + SnFCl₃. Sn goes to a bridging F that isn't bonded to that Mg atom. The Sn–F bond is already made at the path's start, and its forming may have a barrier. In r²SCAN+rVV10 this path's own products lie 2.2 eV above the saddle. Its path ends far above the lowest product."}, {"member": "TiCl₄", "note": "F* + TiCl₄ → Cl* + TiFCl₃. Ti goes to a bridging F that isn't bonded to that Mg atom. Once the gas had left, the ligand moved to another atom. The path was followed only to where the leaving halogen is still bonded to the surface, so a saddle may follow, and the rise may be larger. No saddle was found on its path. Its own record lists a doubt.", "r²SCAN+rVV10": 1.61, "HSE06-D3(BJ)": 1.57, "rev-vdW-DF2": 1.29, "RPBE": 0.28, "ωB97M-V": 1.54}], "agreement": {"margin": 0.03, "all methods but RPBE": {"on_each_member's_sign": {"agree": 13, "disagree": 0}, "on_each_pair's_order": {"agree": 69, "disagree": 3, "too_close_to_tell": 6}}, "all methods": {"on_each_member's_sign": {"agree": 13, "disagree": 0}, "on_each_pair's_order": {"agree": 51, "disagree": 21, "too_close_to_tell": 6}}, "HSE06-D3(BJ) against r²SCAN+rVV10": {"on_each_member's_sign": {"agree": 13, "disagree": 0}, "on_each_pair's_order": {"agree": 73, "disagree": 2, "too_close_to_tell": 3}, "mean_difference": -0.0377, "mean_absolute_difference_as_percent_of_the_mean_size": 3.5, "mean_absolute_difference_in_changes_between_members_as_percent_of_their_mean_size": 10.7}, "rev-vdW-DF2 against r²SCAN+rVV10": {"on_each_member's_sign": {"agree": 13, "disagree": 0}, "on_each_pair's_order": {"agree": 71, "disagree": 1, "too_close_to_tell": 6}, "mean_difference": -0.253, "mean_absolute_difference_as_percent_of_the_mean_size": 15.3, "mean_absolute_difference_in_changes_between_members_as_percent_of_their_mean_size": 19.9}, "ωB97M-V against r²SCAN+rVV10": {"on_each_member's_sign": {"agree": 13, "disagree": 0}, "on_each_pair's_order": {"agree": 74, "disagree": 2, "too_close_to_tell": 2}, "mean_difference": -0.0608, "mean_absolute_difference_as_percent_of_the_mean_size": 3.7, "mean_absolute_difference_in_changes_between_members_as_percent_of_their_mean_size": 5.4}, "RPBE against r²SCAN+rVV10": {"on_each_member's_sign": {"agree": 13, "disagree": 0}, "on_each_pair's_order": {"agree": 56, "disagree": 18, "too_close_to_tell": 4}, "mean_difference": -0.746, "mean_absolute_difference_as_percent_of_the_mean_size": 46.1, "mean_absolute_difference_in_changes_between_members_as_percent_of_their_mean_size": 84.5}}}, {"quantity": "the saddle's energy from the gas, in eV", "methods_and_checks": ["A model of a step in thermal atomic layer etching. Materials and reagents are varied systematically, so this pair needn't be a known or workable etch. A star marks what is bound to the surface. Each gas is the one written molecule, though some would condense or form dimers, as those of Al and Ga do strongly. Plane-wave PAW DFT on slabs in the DFT code, with no zero-point terms. A learned potential proposed the structures, r²SCAN+rVV10 converged them, and any other method is a single point on those. This sort missed our check against the temperatures at which chlorosilanes begin to exchange Cl for F on fluoride powders, which tests only an order. Over 14 cases, the path's highest point over the free reagent in r²SCAN+rVV10 put 16 of 22 like pairs (73%) in the measured order, where the mark was 75% and chance gives 50%. No other reagent or sort of surface was tested. Si(CH₃)₄, which doesn't react, lay above SiCl₄ on 5 of the 5 fluorides that have both values, where the mark was 5 of 6. No single step's measured barrier was found. RPBE has no dispersion term, so can put a state that dispersion binds, as it does a large adsorbed molecule, far too high. The methods' agreement is therefore also counted without it. A search with twice the effort and another seed led DFT to a highest saddle or a product over 0.1 eV lower in 8 of 28 repeated cases (by up to 1.19 eV), and to another sort of outcome in 3. On bare oxides alone, it found a lower one in 4 of 7. "], "members": [{"member": "AlCl(CH₃)₂", "note": "F* + AlCl(CH₃)₂ → Cl* + AlF(CH₃)₂. Al goes to a bridging F that isn't bonded to that Mg atom. Once the gas had left, the ligand moved to another atom. The path rises with no saddle."}, {"member": "AlCl₂(CH₃)", "note": "F* + AlCl₂(CH₃) → Cl* + AlFCl(CH₃). Al goes to a bridging F that isn't bonded to that Mg atom. Once the gas had left, the ligand moved to another atom. The path rises with no saddle."}, {"member": "AlCl₃", "note": "F* + AlCl₃ → Cl* + AlFCl₂. Al goes to a bridging F that isn't bonded to that Mg atom. Once the gas had left, the ligand moved to another atom. The path rises with no saddle."}, {"member": "BCl₃", "note": "F* + BCl₃ → Cl* + BFCl₂. B goes to a bridging F that isn't bonded to that Mg atom. Once the gas had left, the ligand moved to another atom. The path rises with no saddle."}, {"member": "GaCl₃", "note": "F* + GaCl₃ → Cl* + GaFCl₂. Ga goes to a bridging F that isn't bonded to that Mg atom. Once the gas had left, the ligand moved to another atom. The path rises with no saddle."}, {"member": "GeCl₄", "note": "F* + GeCl₄ → Cl* + GeFCl₃. Ge goes to a bridging F that isn't bonded to that Mg atom. In r²SCAN+rVV10 this path's own products lie 0.7 eV above the saddle. Once the gas had left, the ligand moved to another atom. Only a part of the step has a saddle."}, {"member": "HCl", "note": "F* + HCl → Cl* + HF. H goes to a bridging F that isn't bonded to that Mg atom. Once the gas had left, the ligand moved to another atom. The path rises with no saddle."}, {"member": "SOCl₂", "note": "F* + SOCl₂ → Cl* + SOFCl. S goes to a bridging F that isn't bonded to that Mg atom. In r²SCAN+rVV10 this path's own products lie 1.1 eV above the saddle. In r²SCAN+rVV10 another proposed path, which wasn't followed, has a saddle 0.7 eV lower. Its own record lists a doubt.", "r²SCAN+rVV10": 0.03, "HSE06-D3(BJ)": 0.15, "rev-vdW-DF2": 0.13, "RPBE": 0.99, "ωB97M-V": 0.04}, {"member": "SiCl(CH₃)₃", "note": "F* + SiCl(CH₃)₃ → Cl* + SiF(CH₃)₃. Si goes to a bridging F that isn't bonded to that Mg atom. Once the gas had left, the ligand moved to another atom.", "r²SCAN+rVV10": -0.07, "HSE06-D3(BJ)": -0.1, "rev-vdW-DF2": 0.05, "RPBE": 1.01, "ωB97M-V": -0.08}, {"member": "SiCl₂(CH₃)₂", "note": "F* + SiCl₂(CH₃)₂ → Cl* + SiFCl(CH₃)₂. Si goes to a bridging F that isn't bonded to that Mg atom. Once the gas had left, the ligand moved to another atom.", "r²SCAN+rVV10": -0.15, "HSE06-D3(BJ)": -0.18, "rev-vdW-DF2": -0.03, "RPBE": 0.89, "ωB97M-V": -0.15}, {"member": "SiCl₃(CH₃)", "note": "F* + SiCl₃(CH₃) → Cl* + SiFCl₂(CH₃). Si goes to a bridging F that isn't bonded to that Mg atom. Once the gas had left, the ligand moved to another atom.", "r²SCAN+rVV10": -0.1, "HSE06-D3(BJ)": -0.17, "rev-vdW-DF2": 0.02, "RPBE": 0.96, "ωB97M-V": -0.11}, {"member": "SiCl₄", "note": "F* + SiCl₄ → Cl* + SiFCl₃. Si goes to a bridging F that isn't bonded to that Mg atom. Once the gas had left, the ligand moved to another atom.", "r²SCAN+rVV10": -0.03, "HSE06-D3(BJ)": -0.1, "rev-vdW-DF2": 0.11, "RPBE": 1.05, "ωB97M-V": -0.04}, {"member": "SiHCl(CH₃)₂", "note": "F* + SiHCl(CH₃)₂ → Cl* + SiHF(CH₃)₂. Si goes to a bridging F that isn't bonded to that Mg atom. In r²SCAN+rVV10 this path's own products lie 0.1 eV above the saddle. Once the gas had left, the ligand moved to another atom.", "r²SCAN+rVV10": -0.16, "HSE06-D3(BJ)": -0.18, "rev-vdW-DF2": -0.04, "RPBE": 0.79, "ωB97M-V": -0.16}, {"member": "SnCl₄", "note": "F* + SnCl₄ → Cl* + SnFCl₃. Sn goes to a bridging F that isn't bonded to that Mg atom. The Sn–F bond is already made at the path's start, and its forming may have a barrier. In r²SCAN+rVV10 this path's own products lie 2.2 eV above the saddle. Its own record lists a doubt. Its saddle is very loose, or another motion's.", "r²SCAN+rVV10": -0.71, "HSE06-D3(BJ)": -0.64, "rev-vdW-DF2": -0.29, "RPBE": 0.97, "ωB97M-V": -0.64}, {"member": "TiCl₄", "note": "F* + TiCl₄ → Cl* + TiFCl₃. Ti goes to a bridging F that isn't bonded to that Mg atom. Once the gas had left, the ligand moved to another atom. The path rises with no saddle."}], "agreement": {"margin": 0.03, "all methods but RPBE": {"on_each_member's_sign": {"agree": 2, "disagree": 2, "too_close_to_tell": 3}, "on_each_pair's_order": {"agree": 15, "disagree": 0, "too_close_to_tell": 6}}, "all methods": {"on_each_member's_sign": {"agree": 0, "disagree": 6, "too_close_to_tell": 1}, "on_each_pair's_order": {"agree": 9, "disagree": 3, "too_close_to_tell": 9}}, "HSE06-D3(BJ) against r²SCAN+rVV10": {"on_each_member's_sign": {"agree": 5, "disagree": 0, "too_close_to_tell": 2}, "on_each_pair's_order": {"agree": 16, "disagree": 0, "too_close_to_tell": 5}, "mean_difference": -0.00429, "mean_absolute_difference_as_percent_of_the_mean_size": 32.8, "mean_absolute_difference_in_changes_between_members_as_percent_of_their_mean_size": 33.6}, "rev-vdW-DF2 against r²SCAN+rVV10": {"on_each_member's_sign": {"agree": 2, "disagree": 1, "too_close_to_tell": 4}, "on_each_pair's_order": {"agree": 18, "disagree": 0, "too_close_to_tell": 3}, "mean_difference": 0.163, "mean_absolute_difference_as_percent_of_the_mean_size": 91.2, "mean_absolute_difference_in_changes_between_members_as_percent_of_their_mean_size": 39.1}, "ωB97M-V against r²SCAN+rVV10": {"on_each_member's_sign": {"agree": 5, "disagree": 0, "too_close_to_tell": 2}, "on_each_pair's_order": {"agree": 19, "disagree": 0, "too_close_to_tell": 2}, "mean_difference": 0.00714, "mean_absolute_difference_as_percent_of_the_mean_size": 8.8, "mean_absolute_difference_in_changes_between_members_as_percent_of_their_mean_size": 11.3}, "RPBE against r²SCAN+rVV10": {"on_each_member's_sign": {"agree": 0, "disagree": 5, "too_close_to_tell": 2}, "on_each_pair's_order": {"agree": 12, "disagree": 3, "too_close_to_tell": 6}, "mean_difference": 1.12, "mean_absolute_difference_as_percent_of_the_mean_size": 628.0, "mean_absolute_difference_in_changes_between_members_as_percent_of_their_mean_size": 96.5}}}, {"quantity": "the adsorption energy, in eV", "methods_and_checks": ["A model of a step in thermal atomic layer etching. Materials and reagents are varied systematically, so this pair needn't be a known or workable etch. A star marks what is bound to the surface. Each gas is the one written molecule, though some would condense or form dimers, as those of Al and Ga do strongly. Plane-wave PAW DFT on slabs in the DFT code, with no zero-point terms. A learned potential proposed the structures, r²SCAN+rVV10 converged them, and any other method is a single point on those. This sort missed our check against the temperatures at which chlorosilanes begin to exchange Cl for F on fluoride powders, which tests only an order. Over 14 cases, the path's highest point over the free reagent in r²SCAN+rVV10 put 16 of 22 like pairs (73%) in the measured order, where the mark was 75% and chance gives 50%. No other reagent or sort of surface was tested. Si(CH₃)₄, which doesn't react, lay above SiCl₄ on 5 of the 5 fluorides that have both values, where the mark was 5 of 6. No single step's measured barrier was found. RPBE has no dispersion term, so can put a state that dispersion binds, as it does a large adsorbed molecule, far too high. The methods' agreement is therefore also counted without it. A search with twice the effort and another seed led DFT to a highest saddle or a product over 0.1 eV lower in 8 of 28 repeated cases (by up to 1.19 eV), and to another sort of outcome in 3. On bare oxides alone, it found a lower one in 4 of 7. "], "members": [{"member": "AlCl(CH₃)₂", "note": "F* + AlCl(CH₃)₂ → Cl* + AlF(CH₃)₂. The gas is bound as an adduct, by its Al to the surface's F. Once the gas had left, the ligand moved to another atom. Its own record lists a doubt.", "r²SCAN+rVV10": -1.97, "HSE06-D3(BJ)": -1.99, "rev-vdW-DF2": -1.68, "RPBE": -0.87, "ωB97M-V": -1.91}, {"member": "AlCl₂(CH₃)", "note": "F* + AlCl₂(CH₃) → Cl* + AlFCl(CH₃). The gas is bound as an adduct, by its Al to the surface's F. Once the gas had left, the ligand moved to another atom. Its own record lists a doubt.", "r²SCAN+rVV10": -2.34, "HSE06-D3(BJ)": -2.31, "rev-vdW-DF2": -1.93, "RPBE": -0.8, "ωB97M-V": -2.3}, {"member": "AlCl₃", "note": "F* + AlCl₃ → Cl* + AlFCl₂. The gas is bound as an adduct, by its Al to the surface's F. Once the gas had left, the ligand moved to another atom. Its own record lists a doubt.", "r²SCAN+rVV10": -2.46, "HSE06-D3(BJ)": -2.45, "rev-vdW-DF2": -2.02, "RPBE": -0.87, "ωB97M-V": -2.42}, {"member": "BCl₃", "note": "F* + BCl₃ → Cl* + BFCl₂. The gas is bound as an adduct, by its B to the surface's F. Once the gas had left, the ligand moved to another atom. Its own record lists a doubt.", "r²SCAN+rVV10": -0.84, "HSE06-D3(BJ)": -0.88, "rev-vdW-DF2": -0.6, "RPBE": 0.25, "ωB97M-V": -0.85}, {"member": "GaCl₃", "note": "F* + GaCl₃ → Cl* + GaFCl₂. The gas is bound as an adduct, by its Ga to the surface's F. Once the gas had left, the ligand moved to another atom.", "r²SCAN+rVV10": -1.84, "HSE06-D3(BJ)": -1.76, "rev-vdW-DF2": -1.39, "RPBE": -0.25, "ωB97M-V": -1.77}, {"member": "GeCl₄", "note": "F* + GeCl₄ → Cl* + GeFCl₃. Once the gas had left, the ligand moved to another atom.", "r²SCAN+rVV10": -0.77, "HSE06-D3(BJ)": -0.84, "rev-vdW-DF2": -0.6, "RPBE": 0.21, "ωB97M-V": -0.75}, {"member": "HCl", "note": "F* + HCl → Cl* + HF. Once the gas had left, the ligand moved to another atom. Its own record lists a doubt.", "r²SCAN+rVV10": -0.9, "HSE06-D3(BJ)": -0.84, "rev-vdW-DF2": -0.77, "RPBE": -0.32, "ωB97M-V": -0.77}, {"member": "SOCl₂", "note": "F* + SOCl₂ → Cl* + SOFCl. Its own record lists a doubt.", "r²SCAN+rVV10": -1.15, "HSE06-D3(BJ)": -1.11, "rev-vdW-DF2": -0.93, "RPBE": -0.08, "ωB97M-V": -1.15}, {"member": "SiCl(CH₃)₃", "note": "F* + SiCl(CH₃)₃ → Cl* + SiF(CH₃)₃. Once the gas had left, the ligand moved to another atom.", "r²SCAN+rVV10": -1.03, "HSE06-D3(BJ)": -1.09, "rev-vdW-DF2": -0.86, "RPBE": 0.01, "ωB97M-V": -1.02}, {"member": "SiCl₂(CH₃)₂", "note": "F* + SiCl₂(CH₃)₂ → Cl* + SiFCl(CH₃)₂. Once the gas had left, the ligand moved to another atom.", "r²SCAN+rVV10": -1.05, "HSE06-D3(BJ)": -1.1, "rev-vdW-DF2": -0.88, "RPBE": -0.02, "ωB97M-V": -1.03}, {"member": "SiCl₃(CH₃)", "note": "F* + SiCl₃(CH₃) → Cl* + SiFCl₂(CH₃). Once the gas had left, the ligand moved to another atom.", "r²SCAN+rVV10": -0.94, "HSE06-D3(BJ)": -1.01, "rev-vdW-DF2": -0.78, "RPBE": 0.06, "ωB97M-V": -0.93}, {"member": "SiCl₄", "note": "F* + SiCl₄ → Cl* + SiFCl₃. Once the gas had left, the ligand moved to another atom.", "r²SCAN+rVV10": -0.73, "HSE06-D3(BJ)": -0.81, "rev-vdW-DF2": -0.57, "RPBE": 0.23, "ωB97M-V": -0.71}, {"member": "SiHCl(CH₃)₂", "note": "F* + SiHCl(CH₃)₂ → Cl* + SiHF(CH₃)₂. Once the gas had left, the ligand moved to another atom.", "r²SCAN+rVV10": -1.01, "HSE06-D3(BJ)": -1.07, "rev-vdW-DF2": -0.87, "RPBE": -0.12, "ωB97M-V": -0.99}, {"member": "SnCl₄", "note": "F* + SnCl₄ → Cl* + SnFCl₃. The gas is bound as an adduct, by its Sn to the surface's F. Its own record lists a doubt.", "r²SCAN+rVV10": -1.4, "HSE06-D3(BJ)": -1.29, "rev-vdW-DF2": -0.96, "RPBE": 0.29, "ωB97M-V": -1.29}, {"member": "TiCl₄", "note": "F* + TiCl₄ → Cl* + TiFCl₃. The gas is bound as an adduct, by its Ti to the surface's F. Once the gas had left, the ligand moved to another atom. Its own record lists a doubt.", "r²SCAN+rVV10": -1.47, "HSE06-D3(BJ)": -1.49, "rev-vdW-DF2": -1.08, "RPBE": 0.17, "ωB97M-V": -1.46}], "agreement": {"margin": 0.03, "all methods but RPBE": {"on_each_member's_sign": {"agree": 15, "disagree": 0}, "on_each_pair's_order": {"agree": 92, "disagree": 1, "too_close_to_tell": 12}}, "all methods": {"on_each_member's_sign": {"agree": 7, "disagree": 6, "too_close_to_tell": 2}, "on_each_pair's_order": {"agree": 70, "disagree": 26, "too_close_to_tell": 9}}, "HSE06-D3(BJ) against r²SCAN+rVV10": {"on_each_member's_sign": {"agree": 15, "disagree": 0}, "on_each_pair's_order": {"agree": 96, "disagree": 1, "too_close_to_tell": 8}, "mean_difference": -0.00933, "mean_absolute_difference_as_percent_of_the_mean_size": 4.0, "mean_absolute_difference_in_changes_between_members_as_percent_of_their_mean_size": 11.0}, "rev-vdW-DF2 against r²SCAN+rVV10": {"on_each_member's_sign": {"agree": 15, "disagree": 0}, "on_each_pair's_order": {"agree": 97, "disagree": 0, "too_close_to_tell": 8}, "mean_difference": 0.265, "mean_absolute_difference_as_percent_of_the_mean_size": 20.0, "mean_absolute_difference_in_changes_between_members_as_percent_of_their_mean_size": 22.2}, "ωB97M-V against r²SCAN+rVV10": {"on_each_member's_sign": {"agree": 15, "disagree": 0}, "on_each_pair's_order": {"agree": 101, "disagree": 1, "too_close_to_tell": 3}, "mean_difference": 0.0367, "mean_absolute_difference_as_percent_of_the_mean_size": 2.9, "mean_absolute_difference_in_changes_between_members_as_percent_of_their_mean_size": 6.8}, "RPBE against r²SCAN+rVV10": {"on_each_member's_sign": {"agree": 7, "disagree": 6, "too_close_to_tell": 2}, "on_each_pair's_order": {"agree": 75, "disagree": 25, "too_close_to_tell": 5}, "mean_difference": 1.19, "mean_absolute_difference_as_percent_of_the_mean_size": 89.4, "mean_absolute_difference_in_changes_between_members_as_percent_of_their_mean_size": 58.8}}}, {"quantity": "the reaction energy, in eV", "methods_and_checks": ["A model of a step in thermal atomic layer etching. Materials and reagents are varied systematically, so this pair needn't be a known or workable etch. A star marks what is bound to the surface. Each gas is the one written molecule, though some would condense or form dimers, as those of Al and Ga do strongly. Plane-wave PAW DFT on slabs in the DFT code, with no zero-point terms. A learned potential proposed the structures, r²SCAN+rVV10 converged them, and any other method is a single point on those. This sort missed our check against the temperatures at which chlorosilanes begin to exchange Cl for F on fluoride powders, which tests only an order. Over 14 cases, the path's highest point over the free reagent in r²SCAN+rVV10 put 16 of 22 like pairs (73%) in the measured order, where the mark was 75% and chance gives 50%. No other reagent or sort of surface was tested. Si(CH₃)₄, which doesn't react, lay above SiCl₄ on 5 of the 5 fluorides that have both values, where the mark was 5 of 6. No single step's measured barrier was found. RPBE has no dispersion term, so can put a state that dispersion binds, as it does a large adsorbed molecule, far too high. The methods' agreement is therefore also counted without it. A search with twice the effort and another seed led DFT to a highest saddle or a product over 0.1 eV lower in 8 of 28 repeated cases (by up to 1.19 eV), and to another sort of outcome in 3. On bare oxides alone, it found a lower one in 4 of 7. "], "members": [{"member": "AlCl(CH₃)₂", "note": "F* + AlCl(CH₃)₂ → Cl* + AlF(CH₃)₂. Once the gas had left, the ligand moved to another atom. A first search with the ligand held on the reacting atom put it 0.5 eV higher in r²SCAN+rVV10. Its own record lists a doubt.", "r²SCAN+rVV10": 0.13, "HSE06-D3(BJ)": 0.08, "rev-vdW-DF2": 0.17, "RPBE": 0.32, "ωB97M-V": 0.1}, {"member": "AlCl₂(CH₃)", "note": "F* + AlCl₂(CH₃) → Cl* + AlFCl(CH₃). Once the gas had left, the ligand moved to another atom. A first search with the ligand held on the reacting atom put it 0.5 eV higher in r²SCAN+rVV10. Its own record lists a doubt.", "r²SCAN+rVV10": 0.11, "HSE06-D3(BJ)": 0.06, "rev-vdW-DF2": 0.16, "RPBE": 0.3, "ωB97M-V": 0.08}, {"member": "AlCl₃", "note": "F* + AlCl₃ → Cl* + AlFCl₂. Once the gas had left, the ligand moved to another atom. A first search with the ligand held on the reacting atom put it 0.5 eV higher in r²SCAN+rVV10. Its own record lists a doubt.", "r²SCAN+rVV10": 0.12, "HSE06-D3(BJ)": 0.07, "rev-vdW-DF2": 0.17, "RPBE": 0.31, "ωB97M-V": 0.09}, {"member": "BCl₃", "note": "F* + BCl₃ → Cl* + BFCl₂. Once the gas had left, the ligand moved to another atom. A first search with the ligand held on the reacting atom put it 0.5 eV higher in r²SCAN+rVV10. Its own record lists a doubt.", "r²SCAN+rVV10": -0.26, "HSE06-D3(BJ)": -0.31, "rev-vdW-DF2": -0.14, "RPBE": -0.01, "ωB97M-V": -0.29}, {"member": "GaCl₃", "note": "F* + GaCl₃ → Cl* + GaFCl₂. Once the gas had left, the ligand moved to another atom. A first search with the ligand held on the reacting atom put it 0.5 eV higher in r²SCAN+rVV10.", "r²SCAN+rVV10": 0.7, "HSE06-D3(BJ)": 0.65, "rev-vdW-DF2": 0.75, "RPBE": 0.85, "ωB97M-V": 0.69}, {"member": "GeCl₄", "note": "F* + GeCl₄ → Cl* + GeFCl₃. Once the gas had left, the ligand moved to another atom. A first search with the ligand held on the reacting atom put it 0.5 eV higher in r²SCAN+rVV10.", "r²SCAN+rVV10": 0.42, "HSE06-D3(BJ)": 0.4, "rev-vdW-DF2": 0.53, "RPBE": 0.62, "ωB97M-V": 0.42}, {"member": "HCl", "note": "F* + HCl → Cl* + HF. Once the gas had left, the ligand moved to another atom. A first search with the ligand held on the reacting atom put it 0.5 eV higher in r²SCAN+rVV10. Its own record lists a doubt.", "r²SCAN+rVV10": 0.35, "HSE06-D3(BJ)": 0.22, "rev-vdW-DF2": 0.41, "RPBE": 0.53, "ωB97M-V": 0.32}, {"member": "SOCl₂", "note": "F* + SOCl₂ → Cl* + SOFCl. The surface after is in the lowest form that was found with the ligand on that atom, and not the path's own. Its own record lists a doubt. ", "r²SCAN+rVV10": 0.8, "rev-vdW-DF2": 0.92, "RPBE": 1.12, "HSE06-D3(BJ)": 0.7, "ωB97M-V": 0.66}, {"member": "SiCl(CH₃)₃", "note": "F* + SiCl(CH₃)₃ → Cl* + SiF(CH₃)₃. Once the gas had left, the ligand moved to another atom. A first search with the ligand held on the reacting atom put it 0.5 eV higher in r²SCAN+rVV10.", "r²SCAN+rVV10": -0.05, "HSE06-D3(BJ)": -0.07, "rev-vdW-DF2": 0.06, "RPBE": 0.18, "ωB97M-V": -0.06}, {"member": "SiCl₂(CH₃)₂", "note": "F* + SiCl₂(CH₃)₂ → Cl* + SiFCl(CH₃)₂. Once the gas had left, the ligand moved to another atom. A first search with the ligand held on the reacting atom put it 0.5 eV higher in r²SCAN+rVV10.", "r²SCAN+rVV10": -0.12, "HSE06-D3(BJ)": -0.15, "rev-vdW-DF2": -0.01, "RPBE": 0.12, "ωB97M-V": -0.13}, {"member": "SiCl₃(CH₃)", "note": "F* + SiCl₃(CH₃) → Cl* + SiFCl₂(CH₃). Once the gas had left, the ligand moved to another atom. A first search with the ligand held on the reacting atom put it 0.5 eV higher in r²SCAN+rVV10.", "r²SCAN+rVV10": -0.17, "HSE06-D3(BJ)": -0.19, "rev-vdW-DF2": -0.05, "RPBE": 0.08, "ωB97M-V": -0.18}, {"member": "SiCl₄", "note": "F* + SiCl₄ → Cl* + SiFCl₃. Once the gas had left, the ligand moved to another atom. A first search with the ligand held on the reacting atom put it 0.5 eV higher in r²SCAN+rVV10.", "r²SCAN+rVV10": -0.19, "HSE06-D3(BJ)": -0.21, "rev-vdW-DF2": -0.06, "RPBE": 0.07, "ωB97M-V": -0.2}, {"member": "SiHCl(CH₃)₂", "note": "F* + SiHCl(CH₃)₂ → Cl* + SiHF(CH₃)₂. Once the gas had left, the ligand moved to another atom. A first search with the ligand held on the reacting atom put it 0.5 eV higher in r²SCAN+rVV10.", "r²SCAN+rVV10": -0.04, "HSE06-D3(BJ)": -0.07, "rev-vdW-DF2": 0.05, "RPBE": 0.2, "ωB97M-V": -0.06}, {"member": "SnCl₄", "note": "F* + SnCl₄ → Cl* + SnFCl₃. The surface after is in the lowest form that was found with the ligand on that atom, and not the path's own. Its own record lists a doubt. ", "r²SCAN+rVV10": 1.18, "rev-vdW-DF2": 1.24, "RPBE": 1.41, "HSE06-D3(BJ)": 1.15, "ωB97M-V": 1.17}, {"member": "TiCl₄", "note": "F* + TiCl₄ → Cl* + TiFCl₃. Once the gas had left, the ligand moved to another atom. A first search with the ligand held on the reacting atom put it 0.5 eV higher in r²SCAN+rVV10. Its own record lists a doubt.", "r²SCAN+rVV10": 0.14, "HSE06-D3(BJ)": 0.08, "rev-vdW-DF2": 0.21, "RPBE": 0.28, "ωB97M-V": 0.08}], "agreement": {"margin": 0.03, "all methods but RPBE": {"on_each_member's_sign": {"agree": 12, "disagree": 2, "too_close_to_tell": 1}, "on_each_pair's_order": {"agree": 96, "disagree": 0, "too_close_to_tell": 9}}, "all methods": {"on_each_member's_sign": {"agree": 9, "disagree": 5, "too_close_to_tell": 1}, "on_each_pair's_order": {"agree": 96, "disagree": 1, "too_close_to_tell": 8}}, "HSE06-D3(BJ) against r²SCAN+rVV10": {"on_each_member's_sign": {"agree": 15, "disagree": 0}, "on_each_pair's_order": {"agree": 97, "disagree": 0, "too_close_to_tell": 8}, "mean_difference": -0.0473, "mean_absolute_difference_as_percent_of_the_mean_size": 14.9, "mean_absolute_difference_in_changes_between_members_as_percent_of_their_mean_size": 7.0}, "rev-vdW-DF2 against r²SCAN+rVV10": {"on_each_member's_sign": {"agree": 12, "disagree": 2, "too_close_to_tell": 1}, "on_each_pair's_order": {"agree": 97, "disagree": 0, "too_close_to_tell": 8}, "mean_difference": 0.086, "mean_absolute_difference_as_percent_of_the_mean_size": 27.0, "mean_absolute_difference_in_changes_between_members_as_percent_of_their_mean_size": 8.2}, "ωB97M-V against r²SCAN+rVV10": {"on_each_member's_sign": {"agree": 15, "disagree": 0}, "on_each_pair's_order": {"agree": 96, "disagree": 0, "too_close_to_tell": 9}, "mean_difference": -0.0287, "mean_absolute_difference_as_percent_of_the_mean_size": 9.0, "mean_absolute_difference_in_changes_between_members_as_percent_of_their_mean_size": 6.6}, "RPBE against r²SCAN+rVV10": {"on_each_member's_sign": {"agree": 9, "disagree": 5, "too_close_to_tell": 1}, "on_each_pair's_order": {"agree": 97, "disagree": 0, "too_close_to_tell": 8}, "mean_difference": 0.217, "mean_absolute_difference_as_percent_of_the_mean_size": 68.2, "mean_absolute_difference_in_changes_between_members_as_percent_of_their_mean_size": 11.6}}}]}